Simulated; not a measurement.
{"formula": "SiO2", "space_group": "P3_221", "property": "core-level binding energy in X-ray photoemission", "of": {"line": "Si 2p3/2"}, "method": {"name": "HSE06 without the valence electrons' spin–orbit coupling, with a core electron taken out of one atom in a supercell of 54 atoms, and the valence electrons relaxed (ΔSCF)", "program": "dft", "known_error": "In our tests without moments, this calculation in HSE06 missed 25 measured lines of B to Ti by 0.45 eV on average, mostly on the low side."}, "notes": ["The hole leaves the supercell charged. The DFT code adds 0.95 eV for its periodic images, with the electrons' permittivity of 2.4 that it gives in r²SCAN.", "Counted from the valence band's top, an energy tells as much of that top as of the atom's charge, and a spectrum that is counted from the Fermi level would lie higher.", "The energies are the calculation's own, with no measured line to set their scale. In the supercell, the DFT code's search for a lower state of the electrons was off. Satellites, vibrations and surfaces are left out.", "The remaining notes are on the crystal's structure and ground state.", "The gap in r²SCAN is typically 20 to 30% too narrow, by our tests."], "values": {"binding_energy_from_the_valence_band_top_eV": 98.83, "counted_from": "the valence band's top"}, "structure": {"cell": {"a": 4.923, "c": 5.418}, "sites": [["Si", "3a", 0.4693, 0, "2/3"], ["O", "6c", 0.1448, 0.7315, 0.5483]], "relaxed_in": "r²SCAN", "starting_structure": "a measured one from the Crystallography Open Database"}, "ground_state": {"method": "r²SCAN", "program": "dft", "energy_above_hull_meV_per_atom": 0, "magnetic_order": "none"}, "notes_on_the_results": {"notes": ["The same calculation in plain r²SCAN gives 101.42 eV. Part of that difference is the core's own, and alike in all of the element's crystals."]}, "run_times": {"this_property": ["HSE06 single point (9 atoms, 48 k-points): 9 s on 16 vCPUs (AMD EPYC).", "r²SCAN DFPT permittivity and Born charges with their ground state (9 atoms, 5×5×5 k-mesh, 5×5×5 k-mesh for the density and further k-points of its own for the field's response): 6 s on 16 vCPUs (AMD EPYC).", "pydefect, image-charge correction: 2 s on 4 vCPUs (AMD EPYC).", "HSE06 ΔSCF core-level binding energy from a ground state and a spin-polarised core-hole run (54 atoms, 2×2×2 k-mesh): 7.7 min on 16 vCPUs (AMD EPYC).", "r²SCAN single point (9 atoms, 48 k-points): 4 s on 4 vCPUs (AMD EPYC).", "r²SCAN ΔSCF core-level binding energy from a ground state and a spin-polarised core-hole run (54 atoms, 2×2×2 k-mesh): 25 s on 16 vCPUs (AMD EPYC).", "Together these used 2.2 vCPU-hours."]}}